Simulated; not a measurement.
{"formula": "CsK2LiH4", "space_group": "Cmcm", "property": "band gap", "method": {"name": "HSE06, without phonons or spin–orbit coupling, but for the values that name the coupling", "program": "dft", "known_error": "In our tests on crystals other than halides to which it gave 4 to 6 eV, HSE06 missed 14 measured band gaps by 0.4 eV on average, nearly always too narrow, and 28 edges of absorption by as much, either way."}, "values": {"band_gap_eV": 4.39, "gap_type": "direct", "valence_top_at": "Γ", "conduction_bottom_at": "Γ", "least_direct_gap_eV": 4.39, "band_gap_with_spin_orbit_eV": 4.39}, "structure": {"cell": {"a": 3.911, "b": 13.393, "c": 13.218}, "sites": [["Cs", "4c", 0, 0.0966, 0.25], ["K", "8f", 0, 0.3649, 0.0459], ["Li", "4c", 0, 0.8171, 0.25], ["H", "4a", 0, 0, 0], ["H", "4c", 0, 0.3904, 0.25], ["H", "8f", 0, 0.2596, 0.6318]], "relaxed_in": "r²SCAN", "starting_structure": "a calculated one from the Alexandria database"}, "ground_state": {"method": "r²SCAN", "program": "dft", "energy_above_hull_meV_per_atom": 28, "band_gap_eV": 3.81, "magnetic_order": "none"}, "notes_on_the_results": {"notes": ["Spin–orbit coupling doesn't change the gap in r²SCAN on this structure, and so is taken not to change HSE06's."]}, "run_times": {"this_property": ["HSE06 single point with band energies (16 atoms, 20 k-points, bands at 7 k-points): 17 s on 16 vCPUs (Intel Xeon).", "r²SCAN+SOC single point with band energies (16 atoms, 24 k-points, with a search for the band edges over many further k-points): 13 s on 16 vCPUs (Intel Xeon).", "Together these used 8.0 vCPU-minutes.", "Of these, the runs added for a study of the band edges with spin–orbit coupling (methods run: r²SCAN+SOC) used 3.5 vCPU-minutes.", "A calculation may also rest on runs that weren't added for it."]}}